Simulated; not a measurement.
{"material": "ErSi on InAlP₂(001)", "family": "semiconductors under one contact", "design": {"semiconductor": "InAlP2", "face": "(001)", "contact": "ErSi"}, "name": "ErSi on InAlP₂(001)", "semiconductor": "InAlP2", "semiconductor_face": "(001)", "contact": "ErSi", "contact_structure": "CrB type", "contact_space_group": "Cmcm", "spin": "none, so any magnetic order is left out", "terminating_element": null, "segregated_element": null, "method": "Periodic cells of alternating semiconductor and contact, each with two interfaces and its own orientation of the contact, which takes the strain. The learned potential PET-MAD chose each cell's endings and arrangement. Our DFT code then relaxed all but the semiconductor's middle in r²SCAN (with that build's own PAW datasets, at 510 eV). That build's own runs of the bulk crystals set its energies and levels against tables of the crystals' lattices, energies of formation and HSE06 band edges. A barrier joins r²SCAN's Fermi level to the bulk's HSE06 band edges through the electrostatic potential in that middle, with spin–orbit coupling in the valence edge. It and the interface energy are means of the cell's two interfaces. The interface energy is against the bulk semiconductor and the strained contact, whose strain energy is the learned potential's, at the chemical potentials given, which are in the middle of any range that is left free, and against the pure element for any added atoms. That with no reservoir has each cell at the potentials that favour it least, of those that the two crystals allow with the difference between the two mixed elements held as given. A relaxation has settled once its forces are under 0.12 eV/Å and the next step promises under 0.03 eV, or once they are under 0.35 eV/Å and two steps have gained under 0.03 eV.", "check_against_measurements": {"summary": "The calculated electron barriers were compared with 84 published values, for cleanly laid metals and a few silicides on 16 semiconductors, and their difference between two semiconductors under one contact was 0.42 eV off (root mean square), or 0.38 eV without two partly finished cases. Diamond, SiC, GaN and ZnO were then set aside, as their barriers had been 0.6 to 1.2 eV off in separate checks of changing the contact, and on the other eleven it was 0.30 eV off, against 0.58 eV for predicting none, with barriers that were 0.16 eV too low on average, and nearly 0.4 eV on ZnS, ZnTe and CdTe. The difference between two contacts on one III–V crystal was worse than predicting none, and so was that between two nitrides or other such compounds on Si or Ge. On Ge, counting a later comparison, six of the seven contacts that were calculated under 0.35 eV measure 0.49 to 0.60. The ordered alloys, InAs, GaSb, AlSb, AlP, BP, BAs, BeTe, CdSe, the polar faces of CdS, compound contacts on any of these but Si and Ge, hole barriers, interface energies and the effect of changing the face are unchecked.", "properties": {"electron barrier": {"bar": "missed, with an error in a change of 0.42 eV, against a bar of 0.40 and 1.50 for predicting no change, once two partly finished cases are counted", "least_change_taken_as_resolved": "0.45 eV"}}, "failed": {"a barrier's change between two contacts on one III–V crystal": "an error in a change of 0.22 eV, against a bar of 0.40 and 0.17 for predicting no change", "a barrier's change between two nitrides or other such compounds on Si or Ge": "an error in a change of 0.36 eV, against a bar of 0.40 and 0.26 for predicting no change"}}, "notes": ["the 4f electrons of Er are held in the core, as for a trivalent atom", "every interface is clean and at 0 K; the search lets the outer 3 to 4 Å of each crystal mix, which for a reactive metal can take up most or all of the contact, as that may be only 11 Å thick", "the search is short and can miss the lowest arrangement, and the barriers have no image lowering or band bending", "the k-mesh is shifted to leave out the zone's centre, so states at a band's very edge aren't sampled; a negative barrier means that the Fermi level lies in the band, and its size is rough", "VASP supplied the band edges' small steps from the k-mesh to the true extrema, and the spin–orbit shift", "the learned potential was given Y in place of Er", "the two mixed elements' chemical potentials differ as the energies of formation of InP and AlP do, or as nearly as the contact allows", "InAlP₂ is an ordered crystal, which stands for the alloy with equal parts"], "caution": "Some of these results are doubtful; see the notes after them.", "electron_barrier_eV": 0.95, "hole_barrier_eV": 1.28, "hse06_band_gap_eV": 2.23, "interface_energy_J_per_m2": -0.98, "interface_energy_with_no_reservoir_J_per_m2": 0.29, "values_are": "means over the cells", "cells_without_a_result": 0, "barrier_standard_error_eV": 0.17, "barrier_standard_error_is": "from the difference between a cell's two interfaces", "chemical_potentials_against_the_elements_eV": {"In": -0.36, "Al": -1.1, "P": -0.36, "Er": -0.88, "Si": -0.88}, "cells": [{"contact_face": "(010)", "contact_strains_percent": [5.7, -4.9], "area_angstrom2": 64.4, "formula": "Al15Er25In16P36Si16", "electron_barrier_eV": 0.96, "hole_barrier_eV": 1.28, "interface_energy_J_per_m2": -1.12, "rough_electron_barriers_at_the_semiconductors_upper_and_lower_faces_from_the_field_in_its_middle_eV": [0.68, 1.23], "k_mesh": [4, 4, 1], "largest_force_eV_per_angstrom": 0.045, "relaxation_settled": true, "thickest_mixed_layer_angstrom": 2.6, "contact_atoms": 41, "contact_atoms_over_3.6_angstrom_from_the_semiconductors": 24, "structure_from_the_learned_potential": {"lattice_angstrom": [[8.024, -0.0, 0.0], [-0.0, 8.024, 0.0], [-0.016, -0.937, 38.373]], "species": ["Si", "Si", "Si", "Si", "Er", "Er", "Er", "Er", "Er", "Er", "Er", "Er", "P", "P", "P", "P", "Er", "In", "In", "In", "In", "P", "P", "P", "P", "Al", "Al", "Al", "Al", "P", "P", "P", "P", "In", "In", "In", "In", "P", "P", "P", "P", "Al", "Al", "Al", "Al", "P", "P", "P", "P", "In", "In", "In", "In", "P", "P", "P", "P", "Al", "Al", "Al", "Al", "P", "P", "P", "P", "In", "In", "In", "In", "P", "P", "P", "P", "Al", "Al", "Al", "P", "P", "P", "P", "Er", "Er", "Er", "Er", "Er", "Er", "Er", "Er", "Si", "Si", "Si", "Si", "Si", "Si", "Si", "Si", "Er", "Er", "Er", "Er", "Er", "Er", "Er", "Er", "Si", "Si", "Si", "Si"], "cartesian_positions_angstrom": [[6.043, 0.928, -16.388], [2.019, 0.928, -16.388], [6.035, 4.925, -16.357], [2.027, 4.925, -16.358], [4.033, 6.948, -15.678], [0.021, 6.942, -15.675], [4.032, 2.91, -15.645], [0.021, 2.918, -15.627], [2.068, 4.955, -13.124], [5.984, 4.955, -13.126], [2.011, 0.902, -12.964], [6.038, 0.901, -12.966], [0.013, 6.928, -12.968], [4.024, 6.965, -12.952], [4.026, 2.906, -12.901], [0.012, 2.977, -12.855], [0.01, 3.949, -10.254], [2.168, 6.225, -10.136], [5.872, 6.228, -10.139], [2.105, 1.252, -9.774], [5.928, 1.258, -9.773], [0.004, 6.004, -8.389], [4.019, 6.122, -8.326], [0.003, 2.018, -8.282], [4.014, 2.011, -8.255], [4.015, 4.09, -7.07], [8.026, 7.971, -7.01], [4.016, 0.021, -6.955], [0.003, 4.063, -6.937], [6.042, -0.005, -5.688], [5.996, 4.016, -5.705], [1.988, -0.005, -5.689], [2.034, 4.017, -5.705], [6.018, 6.018, -4.14], [6.018, 2.006, -4.14], [2.006, 6.018, -4.14], [2.006, 2.006, -4.14], [0.0, 6.018, -2.588], [0.0, 2.006, -2.588], [4.012, 6.018, -2.588], [4.012, 2.006, -2.588], [0.0, 0.0, -1.294], [8.024, 4.012, -1.294], [4.012, 8.024, -1.294], [4.012, 4.012, -1.294], [6.018, 0.0, 0.0], [6.018, 4.012, 0.0], [2.006, 0.0, 0.0], [2.006, 4.012, 0.0], [6.018, 6.018, 1.552], [6.018, 2.006, 1.552], [2.006, 6.018, 1.552], [2.006, 2.006, 1.552], [0.0, 6.018, 3.104], [0.0, 2.006, 3.104], [4.012, 6.018, 3.104], [4.012, 2.006, 3.104], [0.0, 0.0, 4.398], [8.024, 4.012, 4.398], [4.012, 8.024, 4.398], [4.012, 4.012, 4.398], [6.022, -0.008, 5.7], [6.024, 4.004, 5.711], [2.002, -0.006, 5.7], [2.0, 4.007, 5.712], [6.108, 6.018, 7.25], [1.902, 6.022, 7.252], [1.904, 1.994, 7.25], [6.11, 1.99, 7.25], [4.006, 6.022, 8.726], [4.008, 1.973, 8.725], [8.02, 1.827, 8.907], [8.017, 6.172, 8.909], [8.018, 3.999, 9.652], [4.009, 3.998, 9.904], [4.011, 8.01, 9.986], [1.997, 3.997, 11.428], [6.021, 3.997, 11.428], [2.146, 8.009, 11.601], [5.874, 8.009, 11.601], [8.023, 1.858, 11.845], [8.023, 6.132, 11.848], [4.011, 2.016, 12.196], [4.011, 5.978, 12.195], [6.043, 3.997, 14.35], [1.981, 3.996, 14.352], [6.02, 8.008, 14.401], [2.006, 8.007, 14.403], [8.023, 6.0, 15.039], [8.023, 1.993, 15.04], [4.012, 2.007, 15.098], [4.012, 5.986, 15.098], [6.022, 1.997, 16.65], [6.023, 5.994, 16.651], [2.008, 1.998, 16.651], [2.007, 5.994, 16.653], [4.017, 8.007, 17.413], [4.017, 3.996, 17.416], [8.029, 8.007, 17.395], [8.028, 3.995, 17.389], [6.024, 1.992, 19.688], [6.026, 5.997, 19.689], [2.008, 1.992, 19.688], [2.006, 5.997, 19.689], [4.015, 8.012, 20.431], [4.015, 3.99, 20.451], [8.027, 8.016, 20.436], [8.027, 3.986, 20.448]]}, "structure_relaxed_in_r2scan": {"lattice_angstrom": [[8.024, 0.0, 0.0], [0.0, 8.024, 0.0], [-0.01, -0.859, 38.043]], "species": ["Si", "Si", "Si", "Si", "Er", "Er", "Er", "Er", "Er", "Er", "Er", "Er", "P", "P", "P", "P", "Er", "In", "In", "In", "In", "P", "P", "P", "P", "Al", "Al", "Al", "Al", "P", "P", "P", "P", "In", "In", "In", "In", "P", "P", "P", "P", "Al", "Al", "Al", "Al", "P", "P", "P", "P", "In", "In", "In", "In", "P", "P", "P", "P", "Al", "Al", "Al", "Al", "P", "P", "P", "P", "In", "In", "In", "In", "P", "P", "P", "P", "Al", "Al", "Al", "P", "P", "P", "P", "Er", "Er", "Er", "Er", "Er", "Er", "Er", "Er", "Si", "Si", "Si", "Si", "Si", "Si", "Si", "Si", "Er", "Er", "Er", "Er", "Er", "Er", "Er", "Er", "Si", "Si", "Si", "Si"], "cartesian_positions_angstrom": [[6.034, 0.846, -16.161], [2.013, 0.846, -16.161], [6.025, 4.848, -16.161], [2.022, 4.848, -16.161], [4.023, 6.863, -15.55], [0.012, 6.853, -15.555], [4.023, 2.838, -15.526], [0.012, 2.847, -15.552], [2.074, 4.835, -13.041], [5.971, 4.836, -13.043], [2.013, 0.79, -12.927], [6.031, 0.79, -12.928], [0.01, 6.824, -12.86], [4.022, 6.835, -12.834], [4.022, 2.788, -12.809], [0.01, 2.868, -12.821], [0.006, 3.964, -10.29], [2.163, 6.191, -10.15], [5.87, 6.188, -10.151], [2.122, 1.353, -9.872], [5.909, 1.353, -9.874], [0.004, 6.03, -8.414], [4.016, 6.14, -8.353], [0.003, 2.044, -8.329], [4.016, 2.027, -8.295], [4.015, 4.089, -7.092], [8.026, 7.999, -7.03], [4.015, 0.045, -6.981], [0.003, 4.072, -6.961], [6.036, 0.004, -5.693], [5.996, 4.026, -5.711], [1.993, 0.004, -5.693], [2.033, 4.026, -5.71], [6.018, 6.018, -4.14], [6.018, 2.006, -4.14], [2.006, 6.018, -4.14], [2.006, 2.006, -4.14], [0.0, 6.018, -2.588], [0.0, 2.006, -2.588], [4.012, 6.018, -2.588], [4.012, 2.006, -2.588], [0.0, 0.0, -1.294], [8.024, 4.012, -1.294], [4.012, 8.024, -1.294], [4.012, 4.012, -1.294], [6.018, 0.0, 0.0], [6.018, 4.012, 0.0], [2.006, 0.0, 0.0], [2.006, 4.012, 0.0], [6.018, 6.018, 1.552], [6.018, 2.006, 1.552], [2.006, 6.018, 1.552], [2.006, 2.006, 1.552], [0.0, 6.018, 3.104], [0.0, 2.006, 3.104], [4.012, 6.018, 3.104], [4.012, 2.006, 3.104], [0.0, 0.0, 4.398], [8.024, 4.012, 4.398], [4.012, 8.024, 4.398], [4.012, 4.012, 4.398], [6.022, -0.003, 5.712], [6.023, 4.009, 5.721], [2.002, -0.003, 5.712], [2.001, 4.009, 5.721], [6.114, 6.02, 7.279], [1.908, 6.02, 7.279], [1.909, 1.997, 7.278], [6.114, 1.996, 7.278], [4.011, 6.022, 8.756], [4.011, 1.983, 8.757], [8.023, 1.828, 8.927], [8.023, 6.18, 8.929], [8.023, 4.004, 9.669], [4.011, 4.002, 9.927], [4.012, 8.013, 10.001], [2.007, 4.001, 11.487], [6.016, 4.001, 11.487], [2.135, 8.012, 11.618], [5.888, 8.012, 11.618], [8.024, 1.863, 11.862], [8.024, 6.138, 11.865], [4.012, 1.995, 12.192], [4.012, 6.006, 12.194], [6.025, 3.999, 14.345], [1.999, 3.999, 14.345], [6.025, 8.01, 14.396], [1.999, 8.01, 14.397], [8.024, 6.006, 14.907], [8.024, 1.992, 14.916], [4.012, 2.003, 15.02], [4.012, 5.993, 15.026], [6.013, 2.0, 16.658], [6.012, 5.996, 16.658], [2.014, 2.0, 16.659], [2.014, 5.996, 16.659], [4.013, 8.008, 17.32], [4.013, 3.997, 17.315], [8.025, 8.009, 17.292], [8.025, 3.997, 17.279], [6.01, 1.993, 19.573], [6.018, 5.996, 19.574], [2.017, 1.993, 19.573], [2.008, 5.996, 19.574], [4.013, 8.007, 20.257], [4.013, 3.994, 20.252], [8.025, 8.008, 20.224], [8.025, 3.99, 20.221]]}}, {"contact_face": "(010)", "contact_strains_percent": [5.7, -4.9], "area_angstrom2": 80.5, "formula": "Al19Er33In20P44Si20", "electron_barrier_eV": 0.95, "hole_barrier_eV": 1.28, "interface_energy_J_per_m2": -0.84, "rough_electron_barriers_at_the_semiconductors_upper_and_lower_faces_from_the_field_in_its_middle_eV": [0.74, 1.16], "k_mesh": [4, 4, 1], "largest_force_eV_per_angstrom": 0.047, "relaxation_settled": true, "thickest_mixed_layer_angstrom": 2.7, "contact_atoms": 53, "contact_atoms_over_3.6_angstrom_from_the_semiconductors": 30, "structure_from_the_learned_potential": {"lattice_angstrom": [[4.012, 8.024, 0.0], [-8.024, 4.012, 0.0], [0.166, -2.779, 38.669]], "species": ["Si", "Si", "Si", "Si", "Si", "Er", "Er", "Er", "Er", "Er", "Er", "Er", "Er", "P", "P", "Er", "P", "Er", "P", "P", "Er", "Er", "In", "In", "In", "In", "In", "P", "P", "P", "P", "P", "Al", "Al", "Al", "Al", "Al", "P", "P", "P", "P", "P", "In", "In", "In", "In", "In", "P", "P", "P", "P", "P", "Al", "Al", "Al", "Al", "Al", "P", "P", "P", "P", "P", "In", "In", "In", "In", "In", "P", "P", "P", "P", "P", "Al", "Al", "Al", "Al", "Al", "P", "P", "P", "P", "P", "In", "In", "In", "In", "In", "P", "P", "P", "P", "P", "Er", "Al", "Al", "Al", "Al", "Er", "P", "P", "P", "P", "Er", "Er", "Er", "Er", "Er", "Er", "Er", "Er", "Er", "Si", "Si", "Si", "Si", "Si", "Si", "Si", "Si", "Si", "Si", "Er", "Er", "Er", "Er", "Er", "Er", "Er", "Er", "Er", "Er", "Si", "Si", "Si", "Si", "Si"], "cartesian_positions_angstrom": [[-6.844, 3.908, -16.329], [-0.435, 8.709, -16.294], [1.975, 5.474, -16.279], [-1.232, 3.103, -16.271], [-3.636, 6.316, -16.215], [2.381, 8.298, -15.666], [-4.064, 3.494, -15.614], [-3.221, 9.132, -15.583], [-0.817, 5.906, -15.533], [-6.457, 6.687, -15.495], [-1.326, 2.988, -13.171], [2.032, 5.522, -13.081], [-3.619, 6.346, -13.041], [2.407, 8.264, -12.992], [-4.048, 3.537, -12.924], [-0.437, 8.715, -12.887], [-3.241, 9.123, -12.85], [-6.822, 3.879, -12.798], [-0.762, 5.801, -12.733], [-6.532, 6.782, -12.582], [0.095, 4.168, -10.331], [-3.648, 3.849, -10.221], [-1.867, 1.34, -10.108], [-2.061, 6.684, -10.007], [2.155, 6.49, -10.016], [-2.022, 9.671, -9.965], [-6.238, 5.291, -9.914], [-4.108, 5.944, -8.347], [-0.019, 6.054, -8.354], [-3.982, 10.008, -8.322], [-0.028, 2.095, -8.315], [-3.922, 2.03, -8.267], [-4.046, 8.008, -7.052], [-3.995, 12.024, -7.03], [0.003, 8.041, -7.012], [-4.026, 4.006, -6.922], [-0.006, 4.09, -6.951], [-6.04, 4.018, -5.677], [2.009, 4.014, -5.7], [2.017, 8.023, -5.719], [-2.002, 4.017, -5.674], [-2.023, 8.008, -5.728], [-2.006, 10.03, -4.14], [-6.018, 6.018, -4.14], [2.006, 6.018, -4.14], [-2.006, 2.006, -4.14], [-2.006, 6.018, -4.14], [-0.0, 10.03, -2.588], [-4.012, 6.018, -2.588], [-4.012, 10.03, -2.588], [-0.0, 2.006, -2.588], [0.0, 6.018, -2.588], [-4.012, 4.012, -1.294], [-4.012, 8.024, -1.294], [0.0, 0.0, -1.294], [0.0, 4.012, -1.294], [0.0, 8.024, -1.294], [-6.018, 4.012, 0.0], [2.006, 4.012, 0.0], [2.006, 8.024, 0.0], [-2.006, 4.012, 0.0], [-2.006, 8.024, 0.0], [-2.006, 10.03, 1.552], [-6.018, 6.018, 1.552], [2.006, 6.018, 1.552], [-2.006, 2.006, 1.552], [-2.006, 6.018, 1.552], [-0.0, 10.03, 3.104], [-4.012, 6.018, 3.104], [-4.012, 10.03, 3.104], [-0.0, 2.006, 3.104], [0.0, 6.018, 3.104], [-4.012, 4.012, 4.398], [-4.012, 8.024, 4.398], [0.0, 0.0, 4.398], [0.0, 4.012, 4.398], [0.0, 8.024, 4.398], [-6.007, 4.099, 5.704], [2.015, 4.04, 5.7], [2.006, 8.042, 5.686], [-2.015, 3.902, 5.663], [-2.016, 7.961, 5.751], [-2.036, 10.114, 7.166], [2.052, 6.066, 7.24], [-2.005, 5.801, 7.238], [-2.108, 1.964, 7.308], [-5.892, 6.107, 7.311], [-0.001, 2.032, 8.749], [0.047, 6.054, 8.826], [-4.055, 9.966, 8.876], [-0.088, 9.912, 8.893], [-3.913, 5.991, 8.981], [-2.046, 8.014, 9.54], [-7.514, 4.029, 9.888], [-4.686, 3.932, 9.946], [0.488, 3.98, 9.96], [-0.414, 5.891, 11.406], [-5.233, 9.529, 11.808], [3.045, 8.28, 11.929], [-6.016, 6.8, 11.929], [-3.522, 3.548, 12.07], [-2.536, 9.054, 12.073], [0.248, 8.828, 12.187], [-3.308, 6.3, 12.289], [-0.758, 2.984, 12.44], [-6.254, 3.93, 12.565], [-0.23, 5.927, 14.639], [-5.888, 6.773, 14.752], [2.94, 8.295, 14.757], [-2.674, 9.128, 14.794], [-3.486, 3.527, 14.812], [0.148, 8.728, 15.413], [-3.064, 6.326, 15.424], [-0.671, 3.119, 15.437], [-6.288, 3.936, 15.508], [2.55, 5.536, 15.527], [-4.682, 5.134, 17.05], [0.93, 4.336, 17.012], [-1.458, 7.514, 16.978], [-3.878, 10.749, 17.062], [-2.266, 1.91, 17.03], [-4.27, 7.927, 17.78], [1.328, 7.135, 17.773], [-1.064, 10.331, 17.793], [0.533, 1.529, 17.802], [-1.863, 4.724, 17.777], [-4.674, 5.115, 20.08], [0.935, 4.316, 20.062], [-1.466, 7.529, 20.05], [-3.873, 10.75, 20.066], [-2.27, 1.927, 20.08], [-4.268, 7.924, 20.782], [1.335, 7.141, 20.788], [-1.075, 10.352, 20.831], [0.546, 1.511, 20.853], [-1.863, 4.724, 20.836]]}, "structure_relaxed_in_r2scan": {"lattice_angstrom": [[4.012, 8.024, 0.0], [-8.024, 4.012, 0.0], [0.137, -2.743, 38.376]], "species": ["Si", "Si", "Si", "Si", "Si", "Er", "Er", "Er", "Er", "Er", "Er", "Er", "Er", "P", "P", "Er", "P", "Er", "P", "P", "Er", "Er", "In", "In", "In", "In", "In", "P", "P", "P", "P", "P", "Al", "Al", "Al", "Al", "Al", "P", "P", "P", "P", "P", "In", "In", "In", "In", "In", "P", "P", "P", "P", "P", "Al", "Al", "Al", "Al", "Al", "P", "P", "P", "P", "P", "In", "In", "In", "In", "In", "P", "P", "P", "P", "P", "Al", "Al", "Al", "Al", "Al", "P", "P", "P", "P", "P", "In", "In", "In", "In", "In", "P", "P", "P", "P", "P", "Er", "Al", "Al", "Al", "Al", "Er", "P", "P", "P", "P", "Er", "Er", "Er", "Er", "Er", "Er", "Er", "Er", "Er", "Si", "Si", "Si", "Si", "Si", "Si", "Si", "Si", "Si", "Si", "Er", "Er", "Er", "Er", "Er", "Er", "Er", "Er", "Er", "Er", "Si", "Si", "Si", "Si", "Si"], "cartesian_positions_angstrom": [[-6.807, 3.87, -16.129], [-0.398, 8.66, -16.139], [2.017, 5.435, -16.145], [-1.186, 3.049, -16.128], [-3.598, 6.273, -16.076], [2.397, 8.25, -15.573], [-4.018, 3.448, -15.545], [-3.18, 9.087, -15.512], [-0.778, 5.859, -15.487], [-6.405, 6.653, -15.41], [-1.303, 2.943, -13.158], [2.079, 5.482, -13.022], [-3.518, 6.29, -12.973], [2.497, 8.246, -12.918], [-4.01, 3.496, -12.894], [-0.4, 8.654, -12.787], [-3.204, 9.052, -12.834], [-6.779, 3.81, -12.837], [-0.698, 5.784, -12.783], [-6.496, 6.752, -12.529], [0.014, 4.251, -10.375], [-3.726, 3.812, -10.211], [-1.948, 1.328, -10.055], [-2.143, 6.613, -9.994], [2.105, 6.488, -9.979], [-2.002, 9.575, -10.007], [-6.262, 5.332, -10.02], [-4.166, 5.953, -8.348], [-0.077, 6.056, -8.343], [-3.96, 10.017, -8.357], [-0.03, 2.096, -8.376], [-3.965, 2.052, -8.226], [-4.058, 8.016, -7.069], [-3.988, 12.025, -7.064], [-0.013, 8.046, -6.996], [-4.03, 4.029, -6.913], [-0.016, 4.08, -6.976], [-6.049, 4.022, -5.673], [1.994, 4.019, -5.704], [2.024, 8.023, -5.727], [-2.003, 4.019, -5.672], [-2.042, 8.014, -5.718], [-2.006, 10.03, -4.14], [-6.018, 6.018, -4.14], [2.006, 6.018, -4.14], [-2.006, 2.006, -4.14], [-2.006, 6.018, -4.14], [0.0, 10.03, -2.588], [-4.012, 6.018, -2.588], [-4.012, 10.03, -2.588], [0.0, 2.006, -2.588], [0.0, 6.018, -2.588], [-4.012, 4.012, -1.294], [-4.012, 8.024, -1.294], [0.0, 0.0, -1.294], [0.0, 4.012, -1.294], [0.0, 8.024, -1.294], [-6.018, 4.012, 0.0], [2.006, 4.012, 0.0], [2.006, 8.024, 0.0], [-2.006, 4.012, 0.0], [-2.006, 8.024, 0.0], [-2.006, 10.03, 1.552], [-6.018, 6.018, 1.552], [2.006, 6.018, 1.552], [-2.006, 2.006, 1.552], [-2.006, 6.018, 1.552], [0.0, 10.03, 3.104], [-4.012, 6.018, 3.104], [-4.012, 10.03, 3.104], [0.0, 2.006, 3.104], [0.0, 6.018, 3.104], [-4.012, 4.012, 4.398], [-4.012, 8.024, 4.398], [0.0, 0.0, 4.398], [0.0, 4.012, 4.398], [0.0, 8.024, 4.398], [-6.008, 4.112, 5.711], [2.011, 4.063, 5.709], [2.008, 8.055, 5.692], [-2.015, 3.916, 5.672], [-2.019, 7.971, 5.746], [-2.046, 10.108, 7.165], [2.049, 6.091, 7.27], [-2.02, 5.824, 7.246], [-2.094, 1.976, 7.329], [-5.89, 6.131, 7.328], [0.009, 2.046, 8.788], [0.023, 6.064, 8.83], [-4.044, 9.98, 8.89], [-0.092, 9.907, 8.892], [-3.914, 5.994, 9.0], [-2.039, 8.034, 9.573], [-7.545, 4.026, 9.93], [-4.645, 3.922, 9.957], [0.524, 4.012, 9.971], [-0.375, 5.918, 11.375], [-5.264, 9.514, 12.073], [3.051, 8.265, 11.97], [-5.97, 6.757, 11.991], [-3.494, 3.518, 12.065], [-2.55, 9.05, 12.079], [0.244, 8.83, 12.279], [-3.284, 6.271, 12.279], [-0.722, 2.959, 12.404], [-6.216, 3.914, 12.546], [-0.246, 5.929, 14.644], [-5.883, 6.749, 14.739], [2.965, 8.314, 14.748], [-2.644, 9.118, 14.772], [-3.454, 3.53, 14.791], [0.161, 8.718, 15.34], [-3.062, 6.322, 15.35], [-0.659, 3.131, 15.386], [-6.271, 3.921, 15.439], [2.565, 5.526, 15.334], [-4.68, 5.128, 17.018], [0.938, 4.329, 16.95], [-1.442, 7.512, 16.95], [-3.857, 10.739, 17.006], [-2.254, 1.908, 17.026], [-4.268, 7.926, 17.68], [1.35, 7.124, 17.667], [-1.045, 10.334, 17.706], [0.54, 1.512, 17.704], [-1.86, 4.724, 17.685], [-4.661, 5.114, 19.955], [0.953, 4.317, 19.922], [-1.462, 7.528, 19.924], [-3.868, 10.741, 19.943], [-2.258, 1.921, 19.958], [-4.265, 7.919, 20.597], [1.348, 7.134, 20.592], [-1.078, 10.345, 20.648], [0.564, 1.501, 20.654], [-1.853, 4.723, 20.638]]}}], "notes_on_the_results": {"notes": ["in cells 1 and 2 the two interfaces together are rich in the semiconductor's anions, as the search could choose among a face's endings and add atoms; a real contact with fewer to draw on could have another barrier", "in all of its cells the two crystals have mixed, so the interface isn't abrupt: the barrier there is that of the mixed layer found, and not of the contact's own crystal and face, and the interface energy includes the heat of that reaction, as far as this thin cell and short search let it go", "the search could add or remove atoms at the chemical potentials given, as if from a reservoir, and the interface energy includes what that gained; had the two crystals been their only source, with pure elements left over or the alloy's proportions shifted, the same cells would give 0.29 J/m², or less if those elements reacted in turn", "along (001) this ordered alloy is a stack of pure planes, and the search tried only three of each face's four endings, so which parent compound's layer meets the contact, and a surplus of up to a plane, may come from that limit or from only a slight preference"]}, "run_times": ["structure search with the learned potential PET-MAD, 6 runs (105 to 142 atoms): 419 to 511 s each on 16 vCPUs (Intel Xeon).", "r²SCAN relaxation of a contact's cell in our DFT code, 2 runs (108 to 136 atoms): 93 to 141 s each on 16 vCPUs (Intel Xeon).", "r²SCAN single point of a contact's cell in our DFT code (108 atoms): 94 s on 16 vCPUs (Intel Xeon).", "r²SCAN single point of the bulk semiconductor in our DFT code (4 atoms): 5 s on 16 vCPUs (Intel Xeon).", "r²SCAN single points of the bulk references in our DFT code, 2 runs (4 atoms): 8 s each on 8 vCPUs (Intel Xeon).", "r²SCAN single points of the bulk references in our DFT code, 5 runs (1 to 4 atoms): 4 to 6 s each on 16 vCPUs (AMD EPYC, Intel Xeon).", "r²SCAN single point of a contact's cell in our DFT code (136 atoms): 67 s on 32 vCPUs (AMD EPYC)."]}